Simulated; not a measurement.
{"material": "amorphous SiO₂/largely crystalline HfO₂ with an oxide layer of 75% Ta and 25% Sr", "family": "dipole layers between amorphous silica and largely crystalline hafnia", "design": {"dopant": "Ta", "codopant": "Sr", "share": 25}, "added_cations_1e14_per_cm2": {"Sr": 1.81, "Ta": 5.44}, "method": "Learned potentials made this structure. NEP89 quenched the two films, and PET-MAD relaxed them, and then, with every mass set to 25 u, melted the middle of the stack at 5000 K, held it at 3200 K for 4.5 ps, cooled it to 1400 K in 9 ps and then to 100 K, and relaxed it. r²SCAN at 500 eV (PAW, Γ point, dipole correction) then relaxed it for up to 12 steps, towards 0.12 eV/Å. Atoms tagged 0 stayed where the potentials put them, and those tagged 2 moved as one body. The undoped stacks' and crystalline oxides' values were calculated beforehand in the DFT code, with the same PAW files. A threshold shift is the vacuum step of a blank, which is the same stack with a layer of HfO₂, less this stack's.", "check_against_measurements": "This method missed its check: for six elements, differences between mean shifts were 0.32 V off, where 0.25 was allowed and predicting no change gives 0.44. That supports a large change's direction, and not its size. The other quantities are unchecked. Measured with Sr alone, in other stacks: the most negative of five caps of unknown dose (Kirsch et al., Applied Physics Letters, 2008), whose shifts were 0.25 to 0.6 V in size (Sivasubramani et al., VLSI Symposium 2007).", "limits": "There is no silicon channel, gate metal or fixed charge, and the layer was put at the interface by hand. The potentials have no explicit long-range electrostatics. PET-MAD's energies favour large dipoles more than r²SCAN's do, so it probably exaggerates differences between layers. The slab's free faces can set its gap. The melt's height is fixed by an assumed volume for each oxide, which the added thickness mostly repeats.", "note": "This is one small glass. Its step scatters from glass to glass by 0.6 to 1.2 V, depending on the layer, so only the mean of many is a prediction. A state's shares are as the DFT code divides it among the atoms, and another division would give other shares.", "zero_of_the_shifts": "The blank only adds HfO₂ to HfO₂, which should shift nothing, yet its vacuum step lies 0.26 ± 0.05 V from that of the stack with no layer, for an unknown cause. So the zero of these shifts is unsure by about that much, and those from the blank were mostly more negative than the measured ones.", "threshold_shift_of_all_cells_V": {"mean": -0.465, "standard_error": 0.065, "cells": 127, "mean_from_the_stack_with_no_layer": -0.205}, "r2SCAN": {"vacuum_step_hafnia_less_silica_eV": -0.456, "slab_gap_eV": 2.912, "highest_filled_state_shares": {"O": 0.95, "Si": 0.0, "Hf": 0.05, "Ta": 0.0, "Sr": 0.0}, "lowest_empty_state_shares": {"O": 0.36, "Si": 0.01, "Hf": 0.05, "Ta": 0.57, "Sr": 0.01}, "threshold_shift_V": -0.494, "largest_force_left_eV_per_angstrom": 0.354, "dopants": {"Sr": {"effective_coordination_number": 5.84, "oxygen_bond_angstrom": 2.519, "share_of_its_oxygens_on_Si": 0.38, "share_of_its_oxygens_on_Hf": 0.62}, "Ta": {"effective_coordination_number": 5.28, "oxygen_bond_angstrom": 1.96, "share_of_its_oxygens_on_Si": 0.37, "share_of_its_oxygens_on_Hf": 0.52}}, "Si_O_Si_bridges": 42, "oxygens_on_one_Si": 12, "O_O_bonds": 0}, "structure_from_the_learned_potentials": {"cell_angstrom": [10.5, 10.5, 30.0], "elements": "O O O O Si O O Si O O O Si O O Si O O Si O O O O O O O O O O Si O Si O Si O O Si O Si O O O O Si O Si O O Si O O Si Si Si O O Si O O O O O Si Si O Si Si O Si Si Si O O O O O O O O O O Hf Hf Hf Hf Hf O Hf O O Hf Hf O O O O O O O O Hf O O O Hf Hf O Hf O O Hf Hf O Hf O O Hf O O O O O O Hf O O Hf Hf Hf O O Hf Hf Hf O Hf O O O O O O O O O O Ta O Ta O O Ta Ta O O O O O O Sr O O Ta O O Ta Sr O O O", "tags": "0100001010110000100011001011011001110111011010101010100011111110001101102121212122212111221212222211221212211112222121111221121121112222111112211111111111111111111111111", "positions_angstrom": [[1.927, 1.31, 7.875], [7.71, 0.132, 14.327], [3.949, 4.829, 6.104], [0.362, 1.265, 5.754], [1.901, 1.433, 6.242], [4.692, 8.739, 5.62], [8.924, 3.763, 11.36], [2.369, 4.428, 6.234], [2.384, 2.591, 14.626], [0.579, 6.617, 7.678], [7.129, 7.172, 16.271], [7.92, 5.04, 11.511], [9.398, 4.539, 7.455], [5.057, 4.369, 8.304], [8.849, 8.543, 6.299], [2.846, 0.21, 5.728], [4.145, 10.068, 13.776], [0.757, 1.27, 8.991], [10.086, 7.746, 5.578], [2.122, 8.178, 6.099], [2.048, 8.699, 15.43], [0.725, 6.571, 11.988], [7.41, 8.107, 5.667], [7.438, 3.297, 8.68], [5.411, 3.523, 10.718], [5.612, 6.641, 6.913], [4.853, 7.808, 9.568], [3.651, 8.368, 11.775], [5.364, 5.053, 6.874], [0.598, 3.313, 12.794], [5.188, 4.545, 11.995], [6.166, 9.104, 7.738], [8.04, 3.655, 7.203], [2.322, 4.609, 11.526], [2.513, 6.694, 10.029], [9.46, 9.058, 9.302], [9.86, 1.13, 8.187], [1.66, 2.16, 15.996], [6.22, 9.09, 12.004], [0.486, 2.151, 10.351], [2.357, 2.89, 5.68], [0.354, 10.024, 9.42], [9.869, 7.465, 11.83], [6.804, 4.389, 6.392], [10.099, 2.671, 11.704], [1.598, 4.3, 7.689], [8.1, 9.769, 10.033], [5.981, 8.136, 6.43], [6.954, 0.99, 11.847], [1.528, 5.65, 5.479], [6.776, 10.202, 10.871], [9.491, 1.085, 6.6], [6.233, 4.1, 9.431], [8.904, 10.156, 6.148], [3.611, 9.394, 7.926], [0.962, 7.053, 6.16], [6.693, 4.815, 12.588], [0.32, 5.113, 9.8], [9.8, 7.8, 10.245], [9.614, 8.598, 12.872], [7.147, 5.313, 10.09], [7.852, 1.32, 13.181], [3.904, 7.168, 10.687], [8.875, 8.168, 7.874], [4.966, 9.235, 8.817], [0.256, 5.11, 8.193], [4.676, 5.987, 11.451], [1.446, 5.743, 10.804], [3.306, 9.262, 6.326], [4.78, 8.899, 12.784], [5.476, 10.368, 9.875], [8.444, 2.309, 6.38], [2.641, 6.514, 24.459], [2.438, 0.06, 20.674], [2.637, 1.265, 24.462], [7.451, 0.226, 18.295], [6.139, 8.955, 24.518], [9.429, 5.526, 20.89], [4.386, 1.305, 22.508], [3.914, 7.205, 16.148], [9.64, 5.143, 22.987], [4.39, 2.558, 24.092], [0.89, 7.807, 24.089], [8.754, 6.648, 17.324], [7.888, 7.808, 24.089], [1.754, 8.167, 17.898], [9.508, 3.382, 17.723], [1.527, 2.893, 19.688], [7.888, 1.307, 22.507], [0.89, 2.557, 24.09], [2.871, 4.038, 18.907], [2.64, 8.955, 24.521], [10.419, 7.417, 16.386], [0.891, 4.029, 22.701], [0.885, 1.306, 22.506], [2.64, 3.706, 24.519], [9.638, 6.512, 24.46], [7.887, 6.557, 22.505], [4.867, 7.945, 18.534], [1.854, 6.663, 16.212], [6.138, 6.514, 24.459], [9.64, 3.703, 24.513], [4.596, 2.748, 18.818], [2.642, 10.393, 22.993], [6.392, 9.173, 19.222], [6.139, 1.265, 24.462], [6.139, 5.144, 22.988], [1.933, 5.465, 14.558], [5.911, 1.722, 16.321], [7.805, 6.511, 20.438], [5.502, 6.377, 17.107], [7.889, 9.28, 22.702], [6.139, 10.394, 22.992], [9.64, 8.952, 24.513], [6.14, 3.705, 24.516], [7.993, 1.179, 20.334], [4.387, 6.555, 22.502], [7.097, 5.776, 18.518], [6.512, 10.39, 20.768], [9.568, 2.058, 19.211], [3.436, 10.32, 16.796], [4.389, 4.028, 22.702], [4.389, 7.806, 24.089], [0.539, 3.165, 16.515], [4.597, 5.341, 18.702], [7.89, 2.558, 24.09], [6.198, 3.983, 19.23], [2.932, 9.41, 19.099], [4.389, 9.278, 22.703], [2.067, 5.371, 17.693], [0.795, 1.148, 20.25], [4.449, 6.684, 20.381], [9.641, 10.393, 22.99], [0.893, 9.28, 22.703], [2.64, 5.143, 22.989], [7.889, 4.03, 22.7], [8.322, 7.931, 18.966], [2.918, 7.939, 20.377], [6.191, 7.821, 20.699], [2.896, 5.192, 20.615], [9.805, 5.255, 18.287], [9.64, 1.261, 24.462], [0.888, 6.554, 22.505], [9.278, 9.694, 16.524], [4.2, 3.976, 13.138], [0.741, 9.493, 16.734], [9.34, 1.485, 12.529], [4.51, 1.314, 17.494], [7.333, 2.652, 14.014], [6.138, 5.293, 20.854], [7.134, 3.455, 15.767], [2.268, 4.06, 13.394], [5.682, 4.614, 16.069], [7.392, 3.279, 17.797], [1.035, 0.665, 15.889], [8.556, 1.89, 16.249], [2.873, 2.329, 17.141], [4.723, 0.034, 18.888], [7.654, 7.968, 13.935], [9.654, 0.102, 20.885], [8.498, 4.708, 16.011], [7.709, 0.238, 16.334], [8.63, 6.362, 12.094], [1.098, 10.436, 18.456], [4.171, 9.066, 15.433], [0.868, 6.582, 20.011], [5.89, 9.6, 16.177], [5.131, 7.899, 14.023], [7.033, 2.83, 20.484]]}, "structure_after_r2SCAN": {"cell_angstrom": [10.5, 10.5, 30.0], "elements": "O O O O Si O O Si O O O Si O O Si O O Si O O O O O O O O O O Si O Si O Si O O Si O Si O O O O Si O Si O O Si O O Si Si Si O O Si O O O O O Si Si O Si Si O Si Si Si O O O O O O O O O O Hf Hf Hf Hf Hf O Hf O O Hf Hf O O O O O O O O Hf O O O Hf Hf O Hf O O Hf Hf O Hf O O Hf O O O O O O Hf O O Hf Hf Hf O O Hf Hf Hf O Hf O O O O O O O O O O Ta O Ta O O Ta Ta O O O O O O Sr O O Ta O O Ta Sr O O O", "tags": "0100001010110000100011001011011001110111011010101010100011111110001101102121212122212111221212222211221212211112222121111221121121112222111112211111111111111111111111111", "positions_angstrom": [[1.927, 1.31, 7.875], [8.065, -0.207, 14.213], [3.949, 4.829, 6.104], [0.362, 1.265, 5.754], [1.901, 1.433, 6.242], [4.692, 8.739, 5.62], [8.91, 3.566, 11.258], [2.369, 4.428, 6.234], [2.501, 2.05, 14.14], [0.579, 6.617, 7.678], [7.595, 6.81, 16.196], [8.008, 4.908, 11.444], [9.398, 4.539, 7.455], [5.057, 4.369, 8.304], [8.849, 8.543, 6.299], [2.846, 0.21, 5.728], [4.405, 9.696, 13.832], [0.757, 1.27, 8.991], [10.086, 7.746, 5.578], [2.122, 8.178, 6.099], [2.536, 8.091, 15.3], [0.922, 6.432, 11.923], [7.41, 8.107, 5.667], [7.438, 3.297, 8.68], [5.501, 3.42, 10.696], [5.612, 6.641, 6.913], [4.877, 7.772, 9.511], [3.744, 8.176, 11.766], [5.364, 5.053, 6.874], [0.559, 3.301, 12.737], [5.302, 4.435, 11.981], [6.166, 9.104, 7.738], [8.04, 3.655, 7.203], [2.431, 4.348, 11.403], [2.638, 6.486, 9.948], [9.527, 9.002, 9.287], [9.86, 1.13, 8.187], [2.232, 1.505, 15.645], [6.347, 8.871, 11.898], [0.593, 2.157, 10.318], [2.357, 2.89, 5.68], [0.381, 10.012, 9.389], [10.058, 7.309, 11.754], [6.804, 4.389, 6.392], [10.147, 2.57, 11.638], [1.598, 4.3, 7.689], [8.164, 9.677, 9.992], [5.981, 8.136, 6.43], [7.083, 0.783, 11.866], [1.528, 5.65, 5.479], [6.845, 10.055, 10.838], [9.491, 1.085, 6.6], [6.241, 4.086, 9.419], [8.904, 10.156, 6.148], [3.611, 9.394, 7.926], [0.962, 7.053, 6.16], [6.818, 4.7, 12.565], [0.349, 5.037, 9.793], [9.932, 7.732, 10.195], [9.801, 8.399, 12.838], [7.181, 5.283, 10.075], [8.137, 1.001, 13.089], [3.996, 7.029, 10.624], [8.875, 8.168, 7.874], [4.966, 9.235, 8.817], [0.256, 5.11, 8.193], [4.798, 5.862, 11.381], [1.581, 5.544, 10.751], [3.306, 9.262, 6.326], [4.954, 8.618, 12.723], [5.513, 10.32, 9.902], [8.444, 2.309, 6.38], [3.27, 5.798, 24.274], [3.018, -0.602, 20.495], [3.266, 0.548, 24.277], [8.063, -0.333, 18.157], [6.768, 8.238, 24.332], [10.03, 4.81, 20.686], [5.015, 0.588, 22.322], [4.422, 6.609, 16.028], [10.269, 4.427, 22.802], [5.018, 1.841, 23.907], [1.519, 7.09, 23.904], [9.288, 6.09, 17.12], [8.517, 7.091, 23.904], [2.269, 7.568, 17.808], [10.252, 2.799, 17.694], [2.128, 2.177, 19.315], [8.517, 0.591, 22.322], [1.518, 1.84, 23.905], [3.487, 3.442, 18.8], [3.269, 8.238, 24.336], [10.934, 6.962, 16.293], [1.52, 3.312, 22.516], [1.514, 0.589, 22.32], [3.269, 2.989, 24.334], [10.267, 5.795, 24.274], [8.516, 5.84, 22.32], [5.436, 7.376, 18.403], [2.359, 6.119, 16.217], [6.766, 5.797, 24.274], [10.268, 2.986, 24.328], [5.143, 2.141, 18.439], [3.271, 9.677, 22.808], [7.034, 8.548, 19.053], [6.768, 0.548, 24.277], [6.768, 4.427, 22.803], [2.117, 5.002, 14.555], [6.664, 1.282, 16.267], [8.426, 5.855, 20.252], [6.042, 5.866, 17.022], [8.518, 8.563, 22.516], [6.768, 9.677, 22.807], [10.269, 8.235, 24.328], [6.769, 2.989, 24.331], [8.571, 0.556, 20.204], [5.016, 5.838, 22.317], [7.658, 5.221, 18.334], [7.155, 9.686, 20.615], [10.137, 1.547, 19.222], [3.783, 9.562, 16.898], [5.018, 3.311, 22.517], [5.018, 7.089, 23.904], [1.267, 2.48, 16.486], [5.189, 4.744, 18.593], [8.519, 1.841, 23.905], [6.769, 3.336, 19.014], [3.552, 8.775, 18.941], [5.018, 8.561, 22.518], [2.66, 4.778, 17.629], [1.373, 0.494, 20.107], [5.076, 6.057, 20.256], [10.27, 9.676, 22.805], [1.522, 8.563, 22.518], [3.269, 4.426, 22.804], [8.518, 3.313, 22.515], [8.925, 7.338, 18.834], [3.533, 7.269, 20.212], [6.801, 7.154, 20.519], [3.477, 4.498, 20.496], [10.421, 4.733, 18.068], [10.269, 0.544, 24.277], [1.517, 5.838, 22.32], [9.798, 9.236, 16.326], [4.321, 3.842, 13.095], [1.23, 8.96, 16.625], [9.559, 1.222, 12.334], [5.149, 0.584, 17.228], [7.768, 2.356, 13.929], [6.783, 4.601, 20.661], [7.757, 3.05, 15.705], [2.374, 3.73, 13.266], [6.256, 4.1, 16.023], [8.168, 2.827, 17.691], [1.583, 0.023, 15.61], [9.24, 1.448, 16.088], [3.7, 1.541, 16.41], [5.326, -0.553, 18.763], [7.876, 7.641, 13.844], [10.252, -0.574, 20.7], [9.071, 4.371, 15.79], [8.283, -0.13, 16.2], [8.834, 6.171, 11.992], [1.51, 9.854, 18.313], [4.486, 8.51, 15.368], [1.454, 5.979, 19.863], [6.152, 9.359, 16.145], [5.388, 7.506, 13.844], [7.379, 2.062, 20.271]]}, "run_times": ["melt and quench of 2 cells with the learned potential PET-MAD, 64 runs (169 atoms): 2,132 to 3,980 s each on 4 vCPUs (AMD EPYC, Intel Xeon).", "r²SCAN relaxation, 128 runs (169 atoms): 130 to 752 s each on 16 vCPUs (AMD EPYC, Intel Xeon).", "HSE06 single point, 4 runs (169 atoms): 419 to 652 s each on 16 vCPUs (AMD EPYC)."]}